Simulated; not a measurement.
{"formula": "YCuW2O8", "space_group": "P-1", "property": "point defect", "of": {"defect": "Pm on Y's site"}, "method": {"name": "r²SCAN supercell at one k-point, searched from several starting structures in PBEsol, corrected for its size, and set against HSE06's band edges, with the 4f electrons of Pm held in the core, as many as Pm³⁺ has", "program": "VASP 6.6.1, with our DFT code for the band edges and the permittivity, and pydefect 0.10.1 for the correction", "known_error": "This sort of defect wasn't checked systematically, but donors' levels deeper than 0.1 eV were 0.4 eV from measured ones on average, and anion vacancies' 0.6 eV; any level at which the 4f shell of Pm gains or loses an electron is missing, and so is any charge that needs one; formation energies were 0.5 eV off for Schottky and Frenkel pairs, nearly all in halides, and a like calculation of neutral oxygen vacancies was 0.8 eV off."}, "notes": ["Charges from +2 to −2 were calculated, in a supercell of 72 atoms whose images lie 10.0 Å apart. There, at one mean-value k-point, away from Γ, VASP relaxed 17 defect structures with PBEsol, and then, with r²SCAN, the best at each charge that the defect held. A relaxation stops, often at its first step in the second functional, once it is predicted to gain under 4 meV more in the first or 8 meV in the second, and that gain is counted. One that runs out of steps may have up to 50 meV left. The size correction (after Kumagai and Oba) uses a static permittivity of 12 to 23 by axis.", "The 4f electrons of Pm are held in the core, so any band edge, level or trapping that they would bring is left out.", "O₂ is taken as no richer than at 1000 K and 1 bar, and all else is at 0 K.", "An electron that might trap itself beside it wasn't sought. Only the nearest neighbours are listed, so longer bonds may be left out.", "The remaining notes are on the crystal's structure and ground state.", "A real form can lie above another if it is made at high pressure or temperature. DFT can also misrank two forms, as r²SCAN puts rutile above anatase, and hcp Co above bcc.", "r²SCAN binds monovalent Cu in oxides too weakly against divalent Cu and the metal, by about 0.1 eV for each Cu atom in our test against measurement. So it makes Cu₂O unstable against CuO and Cu, though the real one is stable.", "r²SCAN puts Cu's and Ag's filled d levels too high, so such a compound's gap is typically 0.8 to 1.5 eV too narrow, and can close."], "caution": "Some of these results are doubtful; see the notes after them.", "structure": {"cell": {"a": 4.999, "b": 6.013, "c": 6.038, "alpha": 109.62, "beta": 91.91, "gamma": 113.13}, "sites": [["Y", "1a", 0, 0, 0], ["Cu", "1f", 0.5, 0, 0.5], ["W", "2i", 0.2439, 0.4799, 0.6714], ["O", "2i", 0.007, 0.255, 0.7868], ["O", "2i", 0.0323, 0.6935, 0.6685], ["O", "2i", 0.457, 0.2958, 0.5242], ["O", "2i", 0.4906, 0.2662, 0.0717]], "relaxed_in": "r²SCAN", "starting_structure": "a calculated one from the Materials Project"}, "values": {"host_band_gap_eV": 2.36, "stable_charges": [0], "transition_levels": [], "formation_energy_with_fermi_level_at_valence_band_top_eV": {"0": 0.17}, "formation_energy_with_fermi_level_in_mid_gap_eV": 0.17, "growth_for_these_energies": {"favours_the_defect": "most", "chemical_potentials_from_elements_at_0_K_eV": {"Pm": -8.04, "Y": -8.16}, "in_equilibrium_with": ["the phases into which the crystal would decompose, in its place", "elemental Cu", "solid CuO from the Materials Project", "solid WO₃ from the Materials Project", "solid Y₅CuW₈O₃₂ (structure by analogy)", "solid Pm₂W₃O₁₂ from the Materials Project"]}}, "ground_state": {"method": "r²SCAN", "program": "our DFT code", "energy_above_hull_meV_per_atom": 21, "magnetic_order": "none"}, "notes_on_the_results": {"notes": ["Aligned by the mean electrostatic potential, HSE06's valence-band top lies 0.74 eV below r²SCAN's, and its conduction-band bottom 0.34 eV above r²SCAN's, whose gap is 1.28 eV with the supercell's settings. These values leave out spin–orbit coupling, which narrows the ground state's gap by 0.03 eV. Unless it is said below, a deep level stays put while those edges move, so its depth changes by that edge's shift.", "At a charge of 0, it has 6 O at 2.32 to 2.43 Å, where Y had 6 O at 2.27 to 2.30 Å. At a charge of +1 the defect has the localised hole. 72% of its orbital is on one Cu. The Cu's 3 bonds to O, of 1.83 to 2.46 Å, change by between −0.19 and +0.02 Å.", "These energies put the crystal 21 meV per atom above its competing phases of other formulas, which is within the functional's error, so it is taken as level with them, which narrows the chemical potentials' range or fixes them.", "The following capture's numbers are only for information, and aren't settled, since the energy of one of its two charges isn't. At a charge of +1 the defect can capture an electron from the conduction-band bottom, which frees 2.01 eV. The atoms then move, by 2.8 amu^½ Å in mass-weighted distance, and give 0.43 eV to phonons, so the emission peaks at 1.58 eV. Of that relaxation, 0.25 eV is the correction for the cell's size, mostly for the ions' polarisation beyond it. The motion and its forces are only those within the cell. By the forces that set off that motion, the phonons' mean energy is 59 meV, and so the Huang–Rhys factor is 7.2. That makes the band 0.37 eV wide at half its height in the cold, and 0.41 eV at 300 K. The two states' parabolas cross 1.5 eV up, which is the classical barrier to capture without light. Any error in HSE06's gap passes into these energies.", "A hole traps itself beside it by 0.35 eV, and in the perfect crystal by 0.26 eV, so the defect hardly binds it, and the energy and levels at a charge of +1 aren't counted.", "These numbers aren't settled, and are only for information. With the Fermi level at the valence-band top, the formation energy came out at −0.18 eV at a charge of +1. A localised carrier's energy is from an orbital of the distorted cell without it, and moves with its band edge from r²SCAN to HSE06. Counted from the valence-band top, the runs put the level (+1/0) at 0.35 eV.", "The remaining notes are on the crystal's structure and ground state.", "Another structure of this formula, a measured one (COD 2002699) in space group P2/c, lies 6 meV per atom below the crystal."]}, "run_times": {"this_property": ["Our DFT code, r²SCAN single point (12 atoms, 64 k-points): 11 s on 4 vCPUs (Intel Xeon).", "Our DFT code, HSE06 single point with band energies (12 atoms, 120 k-points, bands at 4 k-points): 2.4 min on 16 vCPUs (Intel Xeon).", "Our DFT code, r²SCAN single point with band energies (12 atoms, 150 k-points, bands at 4 k-points): 19 s on 4 vCPUs (Intel Xeon).", "Our DFT code, r²SCAN DFPT Γ-point phonons, permittivity and Born charges with their ground state (12 atoms, 120 k-points, further k-points of its own for the field's response): 53 s on 16 vCPUs (AMD EPYC).", "pydefect, finite-size charge corrections, 24 runs: 2 to 6 s each on 4 vCPUs, summing to 73 s.", "Its runs, timed or not, include those on the perfect crystal, and any on an element, but not those behind its hull of competing phases."]}}